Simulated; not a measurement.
{"formula": "Ca2RhAg", "space_group": "Fm-3m", "property": "orbital make-up of the electronic states", "method": {"name": "r²SCAN, with Löwdin's projections of the states", "program": "our DFT code", "known_error": "In our tests on 61 crystals, our DFT code and VASP agreed within 0.05 eV on a centre and 1 point on a share nine times in ten, but another choice of orbitals often changes a share by 10 to 60% of itself, and typically moves a centre by 0.1 eV, or by 0.3 for an early metal's d and 0.7 for a metal's p."}, "notes": ["Our DFT code projects the states on free atoms' orbitals, made orthogonal by Löwdin's method, and our own script averages over energy, so counts and shares are approximate.", "A shell's centre is the mean energy of the middle 80% of its filled states, over all its element's atoms, and its marks are the means around their 10% and 90% points. Its count includes its share of the bonds, so a formally empty shell has one too.", "Energies are from the Fermi level, and states are counted down to −12 eV. A shell may have gaps between its marks, so its centre is a mean and needn't be a level. Weight in a distant band can pull a mark far out, and the centre too.", "Densities of states are of both spins, and are converged to about 5%, except beside narrow peaks and in dips. Those at the Fermi level are averaged over about 0.1 eV, so beside a steep edge they take in its tail.", "The rest of the states lies in shells that aren't named, such as most elements' outer s, or in no orbital, as between the atoms. Most metals' empty p shells aren't projected on, so their neighbours' counts and shares take in part of that weight.", "The empty d shell of Ca is projected on for the shares, and not for the counts.", "The d shell of Ca is wide enough to take in part of the neighbours' states, so its weight at the Fermi level can be too high."], "caution": "The crystal's structure or ground state is in some doubt; see the notes after the results.", "structure": {"cell": {"a": 7.052}, "sites": [["Ca", "8c", 0.25, 0.25, 0.25], ["Rh", "4a", 0, 0, 0], ["Ag", "4b", 0.5, 0.5, 0.5]], "relaxed_in": "r²SCAN", "starting_structure": "a calculated one from the Alexandria database"}, "values": {"filled_shells": {"Rh 4d": {"electrons_per_atom": 9.0, "centre_eV": -1.46, "lower_mark_eV": -2.0, "upper_mark_eV": -1.1}, "Ag 4d": {"electrons_per_atom": 9.9, "centre_eV": -5.08, "lower_mark_eV": -5.2, "upper_mark_eV": -5.0}}, "states_at_the_fermi_level_per_eV_per_atom": 0.31, "mean_states_per_eV_per_atom_in_ranges_from_the_fermi_level": {"−1.5 to 0 eV": 1.25, "−0.3 to 0 eV": 0.27, "0 to 0.3 eV": 0.29, "0 to 1.5 eV": 0.49}, "shares_at_the_fermi_level_percent": {"Ca 3d": 34, "Rh 4d": 28, "Ag 4d": 2, "the rest": 36}, "states_at_the_fermi_level_per_eV_per_atom_of_its_element": {"Ca 3d": 0.21, "Rh 4d": 0.34, "Ag 4d": 0.025}}, "ground_state": {"method": "r²SCAN", "program": "our DFT code", "energy_above_hull_meV_per_atom": 54, "magnetic_order": "none"}, "notes_on_the_results": {"notes": ["Within 1.5 eV of the Fermi level the density of states, per eV and atom and averaged over about 0.1 eV, is highest (5.64) at −1.40 eV. It stays above half of that from −1.53 to −1.27 eV, which reaches beyond those 1.5 eV. Within 1.5 eV of the Fermi level it is lowest (0.25) at −0.15 eV.", "The remaining notes are on the crystal's structure and ground state.", "Another structure of this formula, one from Alexandria in space group P4/mmm, lies 30 meV per atom below the crystal."]}, "run_times": {"this_property": ["Our DFT code, r²SCAN single point with density of states, 2 runs (4 atoms, 9×9×9 k-mesh, 16×16×16 k-mesh for the density of states): 17 to 21 s each on 4 vCPUs (Intel Xeon).", "Of these, the runs added for the analysis of the shells (methods run: r²SCAN) used 84 vCPU-seconds.", "Of these, the runs added for the analysis of the Fermi level (methods run: r²SCAN) used 68 vCPU-seconds.", "A calculation may also rest on runs that weren't added for it."]}}